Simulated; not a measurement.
{"formula": "Ba3MgGe2", "space_group": "Ibam", "property": "Seebeck coefficient against doping and temperature", "of": {"carriers": "holes"}, "method": {"name": "Boltzmann equation at a constant relaxation time, on r²SCAN's bands with spin–orbit coupling", "program": "The DFT code and BoltzTraP2 26.3.1", "known_error": "In our tests on 18 doped crystals with gaps under 1 eV in r²SCAN, it missed 76 measured coefficients by 24 μV/K in the median, and nine in ten by under 100."}, "notes": ["BoltzTraP2 interpolated the bands from 144 k-points that symmetry leaves distinct, and misses further points near the edges by about 3 meV.", "The undoped values hang on the gap, and the coefficient above all on the assumption that electrons and holes have the same relaxation time. At 300 K they hold only for a perfect crystal, since a real one's defects can outnumber so few carriers.", "Each mass is that of one parabolic band with as many holes and the same conductivity or Seebeck coefficient. Those are of the holes alone, and count the undoped crystal's own among them.", "The values without an axis are for grains of all orientations side by side.", "While one sign of carrier conducts, the coefficient depends on how the relaxation time changes with energy, and not on its length. The second set of values has scattering in proportion to the density of states, which in doped crystals missed measurements by more, nearly always falling short, and sometimes had the wrong sign.", "The highest power factor is sought among the dopings of 10¹⁷ to 10²¹ per cm³ that give the coefficient the carriers' own sign, and leave the Fermi level within 0.5 eV of the gap.", "Doping only moves the Fermi level in the static crystal's bands, which is crude at 10²¹ per cm³. Phonon drag and polarons are left out, and whether the crystal can be so doped or so heated isn't calculated."], "caution": "Some of these results are doubtful; see the notes after them.", "structure": {"cell": {"a": 7.838, "b": 15.394, "c": 7.002}, "sites": [["Ba", "4a", 0, 0, 0.25], ["Ba", "8j", 0.1869, 0.3193, 0], ["Mg", "4b", 0.5, 0, 0.25], ["Ge", "8j", 0.2081, 0.6077, 0]], "relaxed_in": "r²SCAN", "starting_structure": "a calculated one from the Alexandria database"}, "values": {"net_doping_per_cm3": [1e+18, 1e+19, 1e+20, 1e+21], "seebeck_coefficient_microvolt_per_K": {"300 K": [527, 350, 206, 65], "600 K": [-71, 257, 286, 112], "900 K": [-89, -41, 238, 142]}, "seebeck_coefficient_with_scattering_by_density_of_states_microvolt_per_K": {"300 K": [353, 189, 47, 26], "600 K": [-246, -138, 137, 51], "900 K": [-171, -174, -59, 70]}, "seebeck_coefficient_by_axis_microvolt_per_K": {"a": {"300 K": [516, 340, 195, 56], "600 K": [-127, 203, 274, 101], "900 K": [-135, -95, 204, 136]}, "b": {"300 K": [538, 358, 217, 76], "600 K": [-4, 312, 293, 105], "900 K": [-85, -30, 244, 126]}, "c": {"300 K": [532, 356, 210, 67], "600 K": [-38, 283, 293, 121], "900 K": [-47, 4, 260, 150]}}, "conductivity_over_relaxation_time_1e18_per_ohm_m_s": {"300 K": [0.037, 0.36, 3.1, 22], "600 K": [0.31, 0.35, 2.3, 18], "900 K": [1.5, 1.4, 2.1, 14]}, "conductivity_over_relaxation_time_by_axis_1e18_per_ohm_m_s": {"a": {"300 K": [0.044, 0.42, 3.5, 22], "600 K": [0.39, 0.4, 2.4, 17], "900 K": [1.8, 1.7, 2.2, 14]}, "b": {"300 K": [0.016, 0.15, 1.3, 11], "600 K": [0.11, 0.15, 1.1, 8.7], "900 K": [0.59, 0.57, 0.95, 6.7]}, "c": {"300 K": [0.053, 0.51, 4.5, 31], "600 K": [0.42, 0.5, 3.4, 27], "900 K": [1.9, 1.9, 3.1, 23]}}, "undoped_seebeck_coefficient_microvolt_per_K": {"300 K": -174, "600 K": -111, "900 K": -94}, "undoped_seebeck_coefficient_with_scattering_by_density_of_states_microvolt_per_K": {"300 K": -396, "600 K": -246, "900 K": -171}, "undoped_seebeck_coefficient_by_axis_microvolt_per_K": {"a": {"300 K": -220, "600 K": -161, "900 K": -139}, "b": {"300 K": -53, "600 K": -52, "900 K": -91}, "c": {"300 K": -160, "600 K": -80, "900 K": -53}}, "undoped_conductivity_over_relaxation_time_1e18_per_ohm_m_s": {"300 K": 0.0066, "600 K": 0.33, "900 K": 1.5}, "undoped_conductivity_over_relaxation_time_by_axis_1e18_per_ohm_m_s": {"a": {"300 K": 0.0084, "600 K": 0.42, "900 K": 1.9}, "b": {"300 K": 0.0022, "600 K": 0.12, "900 K": 0.59}, "c": {"300 K": 0.0091, "600 K": 0.44, "900 K": 1.9}}, "undoped_carriers_of_each_sign_per_cm3": {"300 K": 5.4e+16, "600 K": 3.7e+18, "900 K": 2.3e+19}, "fermi_level_below_the_valence_band_top_eV": {"300 K": [-0.08, -0.01, 0.06, 0.16], "600 K": [-0.18, -0.13, -0.01, 0.14], "900 K": [-0.21, -0.2, -0.09, 0.11]}, "conductivity_mass_in_electron_masses": {"300 K": [0.76, 0.78, 0.9, 1.3], "600 K": [1.2, 1.2, 1.2, 1.6], "900 K": [1.6, 1.6, 1.6, 2.0]}, "seebeck_mass_in_electron_masses": {"300 K": [1.4, 1.5, 2.2, 2.2], "600 K": [2.1, 2.1, 2.2, 2.1], "900 K": [2.1, 2.1, 2.0, 1.9]}, "highest_power_factor_over_relaxation_time_1e10_W_per_m_K2_s": {"300 K": 17, "600 K": 27, "900 K": 31}, "doping_at_that_power_factor_per_cm3": {"300 K": 3e+20, "600 K": 4e+20, "900 K": 6e+20}, "seebeck_coefficient_at_that_power_factor_microvolt_per_K": {"300 K": 144, "600 K": 175, "900 K": 177}, "gap_of_these_bands_eV": 0.27}, "ground_state": {"method": "r²SCAN", "program": "dft", "energy_above_hull_meV_per_atom": 74, "magnetic_order": "none"}, "notes_on_the_results": {"notes": ["The undoped crystal's own electrons and holes change the coefficient by 10 μV/K or more up to 10¹⁹ per cm³ at 600 K and up to 10²⁰ at 900 K, and the second set's often at heavier doping and lower temperature too. Those values, of which some even have their sign reversed, hang on the gap, and on giving electrons and holes the same relaxation time. r²SCAN usually makes a gap too narrow. HSE06 gives these bands a gap of 0.46 eV.", "The bands have a gap of 0.27 eV, against a gap of 0.27 eV without spin–orbit coupling.", "Within 0.3 eV of their top, the valence bands have maxima at Γ (one valley), at the zone-boundary point k = (0.5, 0.5, 0) (one valley, 0.08 eV lower), at a point near k = (0.43, 0, 0.23) (4 valleys, 0.09 eV lower) and at a point near k = (0.43, 0.02, 0.08) (4 valleys, 0.17 eV lower). Here k is in the reciprocal axes of the conventional cell. Valleys with a barrier of under 15 meV between them count as one.", "The remaining notes are on the crystal's structure and ground state.", "In r²SCAN, a gap as narrow as this crystal's is often half the real one, or less."]}, "run_times": {"this_property": ["r²SCAN+SOC single point with band energies, 3 runs (12 atoms, 48 k-points): from 29 s (bands at 22 k-points) to 67 s (bands at 60 k-points) on 16 vCPUs (Intel Xeon), summing to 2.5 min.", "BoltzTraP2, band interpolation and Boltzmann transport (12 atoms, 15 bands, 144 irreducible k-points): 4 s on 4 vCPUs (AMD EPYC).", "BoltzTraP2, band interpolation and search for valleys (12 atoms, 15 bands, 144 irreducible k-points): 2 s on 4 vCPUs (AMD EPYC).", "Together these used 41 vCPU-minutes."]}}